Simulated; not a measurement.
{"formula": "SrCaSi", "space_group": "Pnma", "property": "point defect", "of": {"defect": "Li on Sr's site"}, "method": {"name": "r²SCAN supercell at one k-point, searched from several starting structures in PBEsol, corrected for its size, and set against HSE06's band edges", "program": "VASP 6.6.1, with our DFT code for the band edges and the permittivity, and pydefect 0.10.1 for the correction", "known_error": "Twenty-four acceptors' levels were 0.26 eV from measured ones on average, and mostly too deep; formation energies were 0.5 eV off for Schottky and Frenkel pairs, nearly all in halides, and a like calculation of neutral oxygen vacancies was 0.8 eV off."}, "notes": ["Charges from +1 to −1 were calculated, in a supercell of 48 atoms whose images lie 12.2 Å apart. There, at one mean-value k-point, away from Γ, VASP relaxed ten defect structures with PBEsol, and then, with r²SCAN, the best at each charge that the defect held. A relaxation stops, often at its first step in the second functional, once it is predicted to gain under 4 meV more in the first or 8 meV in the second, and that gain is counted. One that runs out of steps may have up to 50 meV left. The size correction (after Kumagai and Oba) uses a static permittivity of 23 to 26 by axis.", "Only the nearest neighbours are listed, so longer bonds may be left out."], "caution": "Some of these results are doubtful; see the notes after them.", "structure": {"cell": {"a": 8.098, "b": 4.933, "c": 9.097}, "sites": [["Sr", "4c", 0.0222, 0.25, 0.1794], ["Ca", "4c", 0.1475, 0.25, 0.5744], ["Si", "4c", 0.2681, 0.25, 0.895]], "relaxed_in": "r²SCAN", "starting_structure": "a measured one from the Crystallography Open Database"}, "values": {"host_band_gap_eV": 0.86, "stable_charges": [0, -1], "transition_levels": [{"charges": "0/-1", "above_valence_band_eV": 0.01, "below_conduction_band_eV": 0.84, "kind": "shallow acceptor"}], "formation_energy_with_fermi_level_at_valence_band_top_eV": {"0": 1.33, "-1": 1.35}, "formation_energy_with_fermi_level_in_mid_gap_eV": 0.92, "growth_for_these_energies": {"favours_the_defect": "most", "chemical_potentials_from_elements_at_0_K_eV": {"Li": -0.16, "Sr": -0.42}, "in_equilibrium_with": ["solid CaSi from the Materials Project", "solid Li₂CaSi (structure by analogy)"]}}, "ground_state": {"method": "r²SCAN", "program": "our DFT code", "energy_above_hull_meV_per_atom": 0, "magnetic_order": "none"}, "notes_on_the_results": {"notes": ["Aligned by the mean electrostatic potential, HSE06's valence-band top lies 0.15 eV below r²SCAN's, and its conduction-band bottom 0.01 eV above r²SCAN's, whose gap is 0.69 eV with the supercell's settings. Unless it is said below, a deep level stays put while those edges move, so its depth changes by that edge's shift.", "The level (0/−1) is shallow: no deeper state of its hole was found by a search that began in PBEsol, and a hydrogen-like model with a calculated band mass of 0.65 free-electron masses binds it by roughly 0.015 eV.", "At a charge of −1, it has 3 Si at 2.91 to 3.61 Å and 5 Ca at 3.49 to 3.69 Å, where Sr had 5 Si at 3.26 to 3.58 Å and 6 Ca at 3.60 to 3.81 Å (of which 1 Ca is now 3.94 Å away and 2 Si are now 3.81 to 3.86 Å away), and lies 0.4 Å off the site.", "With the Fermi level at the valence-band top, the formation energy is 2.42 eV at a charge of +1. By these runs that charge is never stable, and in a larger cell the defect may not keep it.", "The remaining notes are on the crystal's structure and ground state.", "At its size, the gap in r²SCAN is typically 20 to 40% too narrow, by our tests, and can be under half the real one."]}, "run_times": {"this_property": ["Our DFT code, r²SCAN single point (12 atoms, 45 k-points): 8 s on 4 vCPUs (AMD EPYC).", "Our DFT code, HSE06 single point with band energies (12 atoms, 54 k-points, bands at 3 k-points): 2.5 min on 16 vCPUs (AMD EPYC).", "Our DFT code, r²SCAN single point with band energies (12 atoms, 54 k-points, bands at 4 k-points): 9 s on 4 vCPUs (AMD EPYC).", "Our DFT code, r²SCAN DFPT Γ-point phonons, permittivity and Born charges with their ground state (12 atoms, 108 k-points, 500-point k-mesh for the density and further k-points of its own for the field's response): 2.3 min on 16 vCPUs (AMD EPYC).", "pydefect, finite-size charge corrections, 9 runs: 2 to 3 s each on 4 vCPUs (AMD EPYC), summing to 20 s.", "Its runs, timed or not, include those on the perfect crystal, and any on an element, but not those behind its hull of competing phases."]}}